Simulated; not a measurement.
{"formula": "Pd2Al", "space_group": "Pnma", "property": "relaxed structure and ground state", "method": {"name": "vdW-DF2", "program": "VASP 6.6.1", "in_general": "The crystal is relaxed with density functional theory in VASP, a plane-wave PAW code, using vdW-DF2, a nonlocal van der Waals functional, with spin. DFT starts from a learned potential's guess (PET-MAD or PET-OMat) where that lies near the starting structure, and from the starting structure too where the guess goes far. A few collinear magnetic orders are tried wherever a moment survives, and the relaxation keeps the starting symmetry unless such an order lowers it. All this is at 0 K, for perfectly ordered crystals, without zero-point energy, spin–orbit coupling or a Hubbard U. VASP gives the energies, forces and stresses, and our own optimiser moves the atoms and the cell, with the stress corrected for the finite cutoff."}, "values": {"volume_Å3_per_atom": 16.09, "density_g_per_cm3": 8.25, "formation_energy_eV_per_atom": -0.761, "band_gap_eV": 0.0, "magnetic_order": "none"}, "structure": {"cell": {"a": 5.858, "b": 4.128, "c": 7.986}, "sites": [["Pd", "4c", 0.0381, 0.25, 0.194], ["Pd", "4c", 0.158, 0.25, 0.5648], ["Al", "4c", 0.2197, 0.25, 0.8854]], "relaxed_in": "vdW-DF2", "starting_structure": "a calculated one from the Materials Project", "before_relaxation": {"space_group": "Pnma", "cell": {"a": 5.42, "b": 4.072, "c": 7.813}, "sites": [["Pd", "4c", 0.0426, 0.25, 0.2118], ["Pd", "4c", 0.1658, 0.25, 0.5661], ["Al", "4c", 0.1946, 0.25, 0.8949]]}}, "notes_on_the_results": {"notes": ["Relaxed Pd₂Al: space group Pnma, 12 atoms in the primitive cell, 16.09 Å³ per atom, 8.25 g/cm³", "Neighbours: Pd1 has 5 Al (2 at 2.63, 1 at 2.68 and 2 at 2.93 Å) and 8 Pd at 2.91 to 3.06 Å. Pd2 has 5 Al (4 at 2.59 to 2.61 and 1 at 3.31 Å) and 8 Pd at 2.91 to 3.05 Å. Al has 10 Pd (9 at 2.59 to 2.93 and 1 at 3.31 Å). The shortest Al–Al distance is 3.64 Å.", "Formation energy: −0.761 eV per atom, from fcc Pd (space group Fm-3m, ferromagnetic in vdW-DF2, unlike the real metal) and fcc Al (space group Fm-3m).", "Magnetism: no moments. No lower state came from starting with parallel spins.", "Band gap (vdW-DF2): none, so it is a metal. The density of states at the Fermi level, averaged over about 0.1 eV, is 0.41 per eV per atom."]}, "run_times": {"this_calculation": ["VASP, vdW-DF2 single point, 4 runs (12 atoms): from 78 s (120 k-points, light settings) to 2.9 min (240 k-points) on 16 vCPUs (AMD EPYC), summing to 7.7 min.", "The learned potential PET-OMat, finite-difference Hessian to precondition DFT's relaxation (12 atoms): 11 s on 4 vCPUs (AMD EPYC).", "VASP, vdW-DF2 relaxation (12 atoms, 108 k-points, 6 steps): 11 min on 16 vCPUs (AMD EPYC).", "VASP, vdW-DF2 single point with band energies (12 atoms, 240 k-points, bands at 138 k-points): 4.0 min on 16 vCPUs (AMD EPYC).", "Together these used 6.2 vCPU-hours."]}}